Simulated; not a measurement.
{"formula": "Na2PbP2O7", "space_group": "P-1", "property": "relaxed structure and formation energy", "method": {"name": "r²SCAN", "program": "dft", "known_error": "On oxides and halides in our tests, it missed measured formation enthalpies by 0.07 eV per atom and volumes by 1% on average. Its competing phases and elements may have used one too. Put on one zero, their energies agreed within 0.13 meV per atom in nine of ten, but about one magnetic run in fifty ended in another state."}, "notes": ["A learned potential took the relaxation's first steps, and DFT finished it. No distortion of lower symmetry was looked for, except any that an order of spins or orbitals brings, so the crystal may be unstable against one.", "The values with spin–orbit coupling rest on a further run, with no atom moved. All the others leave it out. In our tests on four compounds of Pb, formation energies lay 0.12 eV per atom below measured enthalpies on average without the coupling, and 0.03 below with it.", "The hull is built from a list of measured and predicted phases of these elements, in the same method. Most of those were relaxed by a learned potential and then loosely by DFT, which in a few left the potential's cell as it was.", "Without spin–orbit coupling, which lowers free atoms of Tl, Pb, Bi and Po, the cohesive energy is too high.", "A label such as Na1 counts that element's sites, in the structure's order.", "The formation energy is relative to bcc Na, fcc Pb, black P (measured enthalpies usually start from red P or else from white P, which lies higher) and O₂ molecules.", "Our list of phases has no other structure of this formula, so none was compared.", "The gap in r²SCAN is typically 20 to 30% too narrow, by our tests.", "With spin–orbit coupling a gap in r²SCAN is usually too narrow, so it needn't be nearer the real one than the gap without."], "structure": {"cell": {"a": 5.502, "b": 6.915, "c": 9.371, "alpha": 105.9, "beta": 96.77, "gamma": 108.7}, "sites": [["Na", "2i", 0.0909, 0.2856, 0.4927], ["Na", "2i", 0.3488, 0.6325, 0.2711], ["Pb", "2i", 0.1378, 0.1306, 0.8732], ["P", "2i", 0.2512, 0.6374, 0.8589], ["P", "2i", 0.4776, 0.8602, 0.6577], ["O", "2i", 0.0143, 0.6941, 0.8168], ["O", "2i", 0.2163, 0.4076, 0.7605], ["O", "2i", 0.2357, 0.0258, 0.342], ["O", "2i", 0.3257, 0.0134, 0.6748], ["O", "2i", 0.332, 0.6553, 0.5241], ["O", "2i", 0.3441, 0.6793, 0.027], ["O", "2i", 0.4962, 0.7978, 0.8137]], "relaxed_in": "r²SCAN", "before_relaxation": {"source": "a measured one from the Crystallography Open Database", "space_group": "P-1", "cell": {"a": 5.533, "b": 6.942, "c": 9.44, "alpha": 105.58, "beta": 97.03, "gamma": 108.32}, "sites": [["Na", "2i", 0.1013, 0.2856, 0.4933], ["Na", "2i", 0.3439, 0.6349, 0.2723], ["Pb", "2i", 0.1371, 0.1337, 0.8747], ["P", "2i", 0.2484, 0.6395, 0.8599], ["P", "2i", 0.4756, 0.8639, 0.6604], ["O", "2i", 0.0126, 0.6978, 0.8172], ["O", "2i", 0.2146, 0.4099, 0.763], ["O", "2i", 0.2392, 0.0207, 0.3364], ["O", "2i", 0.3189, 0.0131, 0.6749], ["O", "2i", 0.3374, 0.6604, 0.527], ["O", "2i", 0.3398, 0.6798, 0.0274], ["O", "2i", 0.4909, 0.8015, 0.8143]]}}, "values": {"formation_energy_eV_per_atom": -2.303, "energy_above_hull_meV_per_atom": 0, "cohesive_energy_eV_per_atom": 4.94, "band_gap_eV": 4.82, "gap_is_direct": true, "least_direct_gap_eV": 4.82, "density_g_per_cm3": 4.48, "volume_Å3_per_atom": 13.18, "magnetic_order": "none", "formation_energy_with_spin_orbit_eV_per_atom": -2.276, "band_gap_with_spin_orbit_eV": 4.49, "least_direct_gap_with_spin_orbit_eV": 4.49, "dimensions_of_bonding": 3, "is_polar": false, "nearest_neighbours_Å": {"P–O": 1.51, "Pb–O": 2.31, "Na–O": 2.34}, "neighbours": {"Na1": "8 O (5 at 2.36 to 2.52 and 3 at 2.94 to 3.20 Å) [1 more O at 3.31 Å]", "Na2": "7 O (5 at 2.34 to 2.54 and 2 at 2.90 to 3.00 Å) [1 more O at 3.27 Å]", "Pb": "5 O at 2.31 to 2.75 Å [2 more O at 3.15 to 3.18 Å]", "P1 and P2": "4 O at 1.51 to 1.63 Å", "O1": "1 P at 1.52 Å, 2 Na at 2.34 and 2.94 Å and 1 Pb at 2.75 Å", "O2": "1 P at 1.54 Å, 3 Na (1 at 2.36, 1 at 2.54 and 1 at 3.00 Å) and 1 Pb at 2.38 Å", "O3": "1 P at 1.52 Å, 3 Na (1 at 2.38, 1 at 2.90 and 1 at 3.20 Å) and 1 Pb at 2.42 Å", "O4": "1 P at 1.53 Å, 1 Pb at 2.31 Å and 2 Na at 2.40 and 2.52 Å", "O5": "1 P at 1.51 Å and 4 Na (3 at 2.35 to 2.48 and 1 at 3.10 Å)", "O6": "1 P at 1.51 Å, 1 Na at 2.40 Å and 1 Pb at 2.65 Å", "O7": "2 P at 1.63 Å (125° apart)"}, "shortest_distances_of_other_pairs_Å": {"Na–P": 2.99, "Na–Na": 3.36, "Na–Pb": 3.41, "Pb–Pb": 3.56}, "lowest_mixture_of_other_formulas": [{"formula": "NaPb4(PO4)3", "space_group": "P6_3", "share_of_atoms": 0.417, "formation_energy_eV_per_atom": -2.129, "structure_is_from": "the Materials Project"}, {"formula": "Na5P3O10", "space_group": "C2/c", "share_of_atoms": 0.375, "formation_energy_eV_per_atom": -2.42, "structure_is_from": "the Materials Project"}, {"formula": "NaPO3", "space_group": "P-1", "share_of_atoms": 0.208, "formation_energy_eV_per_atom": -2.407, "structure_is_from": "the Materials Project"}], "energy_above_that_mixture_meV_per_atom": -7}, "measured": ["Measured at an unlisted temperature: a = 5.533 Å, b = 6.942 Å, c = 9.440 Å, α = 105.58°, β = 97.03° and γ = 108.32° (Dridi, Solid State Ionics 127, 141, 2000; COD 1525925). The relaxed volume is 2.0% smaller. In the measured cell, the relaxed fractional coordinates put every atom within 0.07 Å of its measured place.", "Measured: volume 13.46 Å³/atom (diffraction)."], "notes_on_the_results": {"notes": ["Through its 8 O, Na1 shares faces with 1 Na and 1 Pb, edges with 5 Na, 1 Pb and 2 P, and corners with 4 Na and 4 P. Through its 7 O, Na2 shares faces with 1 Na and 1 Pb, edges with 2 Na, 1 Pb and 2 P, and corners with 4 Na, 1 Pb and 3 P. Through its 5 O, Pb shares faces with 2 Na, edges with 2 Na, and corners with 1 Na and 5 P. Through its 4 O, P1 shares an edge with 1 Na, and corners with 4 Na, 3 Pb and 1 P (P–O–P 125°). Through its 4 O, P2 shares edges with 3 Na, and corners with 3 Na, 2 Pb and 1 P (P–O–P 125°).", "The relaxed crystal is itself among the listed phases, one from the Materials Project, and the Materials Project or the COD lists a sample in its space group.", "No moments survive from a start with parallel spins.", "The band gap is direct, at the zone-boundary point k = (0.5, −0.5, 0). Here k is in the reciprocal axes of the conventional cell."]}, "run_times": {"relaxation_and_ground_state": ["The learned potential PET-MAD, first guess at the structure, which DFT may not use (24 atoms): 21 s on 4 vCPUs (AMD EPYC).", "r²SCAN single point, 2 runs (24 atoms): 12 s (36 k-points, spin-polarised) and 20 s (140 k-points) on 16 vCPUs (AMD EPYC).", "r²SCAN single point (24 atoms, 24 k-points): 12 s on 4 vCPUs (AMD EPYC).", "r²SCAN relaxation (24 atoms, 36 k-points, 9 steps): 15 s on 16 vCPUs (AMD EPYC).", "r²SCAN single point with band energies, 2 runs (24 atoms, 40 k-points): 9 s (bands at 15 k-points) and 16 s (bands at 115 k-points) on 16 vCPUs (AMD EPYC).", "r²SCAN+SOC single point with band energies, 2 runs (24 atoms, 24 k-points): 18 s (bands at 12 k-points) and 19 s (with a search for the band edges over many further k-points) on 16 vCPUs (AMD EPYC).", "Together these used 31 vCPU-minutes."]}}